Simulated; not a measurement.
{"formula": "Pd7Se4", "space_group": "P2_12_12", "property": "electron–phonon coupling and superconductivity", "method": {"name": "Harmonic phonons and their coupling to the electrons by linear response in r²SCAN, without spin–orbit coupling, and then the isotropic Eliashberg equations, with an assumed μ* of 0.13, the conventional value (arXiv:cond-mat/9604124), which we take at the phonons' root mean square energy", "program": "dft", "known_error": "In our tests on 39 superconductors it gave 0.3 to 5.5 times the measured transition temperature, and typically 1.3 times, on 20 its λ was typically 1.5 times the value inferred from experiment, and a few metals that hardly superconduct, or don't, got transitions of up to 12 K."}, "notes": ["The mesh of phonons stands for a supercell 13 Å wide. The electrons' smearing of 0.4 eV, with which the phonons were calculated, can hide a weak charge-density wave. For the sums over the Fermi surface, the phonons and their coupling were interpolated onto a much denser mesh.", "A transition temperature of zero means that none was found down to 0.1 K.", "Our own script gets the gap at 0 K, which is Δ and not 2Δ, from the isotropic transition by Mitrović's fit, the coherence length from that gap, and the penetration depth from λ and the plasma energy, as means over directions for a crystal without defects."], "caution": "Some of these results are doubtful; see the notes after them.", "values": {"electron_phonon_coupling_lambda": 0.4, "lambda_by_the_element_that_moves": {"Pd": 0.28, "Se": 0.12}, "three_lowest_branches_share_of_lambda_percent": 12, "most_strongly_coupled_share_of_the_zone_that_gives_half_of_lambda_percent": 46, "superconducting_temperature_K": 0.2, "superconducting_temperature_at_other_mu_star_K": {"0.10": 0.48, "0.16": 0}, "superconducting_temperature_anisotropic_K": 0.21, "superconducting_temperature_by_mcmillans_formula_K": 0.24, "superconducting_temperature_by_allen_and_dynes_formula_K": 0.24, "superconducting_gap_meV": 0.03, "london_penetration_depth_nm": 100, "coherence_length_nm": 1400, "sommerfeld_coefficient_with_phonon_enhancement_mJ_per_K2_per_mol_of_formula_units": 16, "states_of_both_spins_at_fermi_level_per_eV_per_atom": 0.44, "plasma_energy_eV": 2.3, "root_mean_square_fermi_speed_1e6_m_per_s": 0.29, "coupling_weighted_logarithmic_mean_phonon_energy_meV": 12, "coupling_weighted_root_mean_square_phonon_energy_meV": 15, "lambda_times_mean_square_phonon_energy_meV2": 84, "phonon_energy_below_which_half_of_lambda_lies_meV": 11, "highest_phonon_energy_meV": 32}, "structure": {"cell": {"a": 7.038, "b": 10.36, "c": 5.3}, "sites": [["Pd", "2a", 0, 0, 0.177], ["Pd", "4c", 0.0865, 0.2263, 0.4935], ["Pd", "4c", 0.1259, 0.6328, 0.8378], ["Pd", "4c", 0.1888, 0.4172, 0.1482], ["Se", "2a", 0, 0, 0.6717], ["Se", "2b", 0, 0.5, 0.4999], ["Se", "4c", 0.1746, 0.7803, 0.1843]], "relaxed_in": "r²SCAN", "starting_structure": "a calculated one from the Materials Project"}, "ground_state": {"method": "r²SCAN", "program": "dft", "energy_above_hull_meV_per_atom": 0, "magnetic_order": "none"}, "notes_on_the_results": {"notes": ["The anisotropic transition temperature is from equations that let the gap vary over the Fermi surface, and follow the density of states away from the Fermi level. At a quarter of that temperature, the middle 90% of the states at the Fermi level have gaps of 0.027 to 0.040 meV, a spread of 41% of their mean. With a transition under 1 K, that spread is unsure, and isn't among the values.", "With an eighth of the points on the mesh for the Fermi surface, λ comes out within 1%, and the transition within 0.1 K. The full mesh's density of states is within 3% of the converged one. The phonons' own mesh wasn't refined. At q = (0, 0.5, 0), q = (0, 0.5, 0.5), q = (0.5, 0, 0), q = (0.5, 0, 0.5), q = (0.5, 0.5, 0) and q = (0.5, 0.5, 0.5) in the reciprocal axes of the cell that is given, where a distortion would double the primitive cell, the phonons are merely interpolated, so an instability there could be missed."]}, "run_times": {"this_property": ["r²SCAN single point (22 atoms, 36 k-points): 19 s on 4 vCPUs (AMD EPYC).", "r²SCAN single point (22 atoms, 240 k-points): 30 s on 16 vCPUs (AMD EPYC).", "r²SCAN relaxation (22 atoms, 108 k-points, 2 steps): 24 s on 16 vCPUs (AMD EPYC).", "r²SCAN DFPT electron–phonon coupling with its ground state, Boltzmann resistivity and Eliashberg equations (22 atoms, 108 k-points, 4-point q-mesh, 2,048-point fine k- and q-mesh): 3.7 h on 60 vCPUs (Intel Xeon).", "Together these used 221 vCPU-hours."]}}